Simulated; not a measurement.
{"material": "amorphous In₅₉Sn₂₄Si₁₇ oxide", "family": "amorphous oxide semiconductors", "design": {"base": "In", "second": "Sn", "second_percent": 24, "third": "Si", "third_percent": 17, "fourth": null, "fourth_percent": 0}, "nominal_atomic_percent": {"In": 21.81, "O": 63.03, "Si": 6.28, "Sn": 8.87}, "method": "One cell of this glass, which learned potentials quenched from the melt and DFT then relaxed. One cell's values scatter about the glass's. Springs kept the hot anions from pairing. So fast a quench leaves more disorder than a real glass has, and the composition may really crystallise or unmix. VASP then calculated the cells in r²SCAN+rVV10 at one k-point, without spin. A cell counts as relaxed if no force is over 0.15 eV/Å. A learned potential proposes how the ions follow a strain or a field, and directions in which it slides are pinned. That can leave one cell's modulus a fifth too high. The moduli are Voigt's averages, an upper bound. Neighbours are counted within 1.32 times the cation's usual distance to its three nearest anions, and their means are over the cations. The mean bond length averages each kind of bond's median. The formation energy is from the elements' crystals and molecules, whose runs had their own cutoff and k-meshes, with no correction. The electrons' responses are plain r²SCAN's. ε∞ is from our DFT code, by perturbation theory on a 3×3×3 mesh, with the cells as VASP had relaxed them. The ions' part of κ is VASP's, with Born charges from a finite field at one k-point. The spectrum is VASP's, of independent electrons on a 3×3×3 mesh, with the empty bands raised by HSE06's shift. Tauc's line is fitted where α is 30,000 to 200,000 per cm, and no gap is given where it ends well below the cells' lowest transitions. The index is at 633 nm, from our DFT code's ε∞, with that spectrum's dispersion.", "check_against_measurements": {"summary": "Against measurements on dense films and bulk glasses of oxides and oxynitrides, this method's mean error, and its root-mean-square error in a change, were: density 1% low and 5% (45 cases); Young's modulus 18% low and 21% (29 cases); index 1% high and 3% (34 cases); dielectric constant κ 3% low and 37% (76 cases); Tauc gap 13% low and 23% (31 cases, and 1 with no value). Over amorphous materials of all sorts, they were 1% high and 2% for 50 bond lengths, and 1% high and 13% for 53 coordination numbers. No formation energy or thermal conductivity was compared. Those cases had ε∞ from VASP's finite field at one k-point, so the index and κ with our DFT code's ε∞ haven't been compared with measurements.", "properties": {"density": {"bar": "met", "least_change_taken_as_resolved": "12%"}, "Young's modulus": {"bar": "missed, with an error in a change of 21% (23% among films), against a bar of 11% and 64% for predicting no change", "least_change_taken_as_resolved": "26%"}, "refractive index": {"bar": "missed, with an error in a change of 4.1% among films, against a bar of 3.5% and 19% for predicting no change", "least_change_taken_as_resolved": "7%"}, "dielectric constant κ": {"bar": "missed, with an error in a change of 37% (45% among films), against a bar of 15% and 90% for predicting no change", "least_change_taken_as_resolved": "57%"}, "mean bond length": {"bar": "missed, with an error in a change of 2.7% among films, against a bar of 2% and 22% for predicting no change", "least_change_taken_as_resolved": "4%"}, "mean coordination number": {"bar": "missed, with an error in a change of 13% (15% among films), against a bar of 10% and 69% for predicting no change", "least_change_taken_as_resolved": "17%"}}}, "atoms_in_the_cell": {"In": 22, "O": 63, "Si": 6, "Sn": 9}, "density_g_per_cm3": 6.075, "youngs_modulus_gpa": 102.606, "mean_coordination": 5.378, "mean_bond_length_angstrom": 2.059, "formation_energy_ev_per_atom": -1.965, "static_dielectric_constant": 13.224, "refractive_index": 2.04, "bulk_modulus_gpa": 94.958, "shear_modulus_gpa": 38.869, "electronic_dielectric_constant": 3.983, "hse06_gap_between_levels_at_gamma_ev": 2.661, "failures": [], "structure_from_the_learned_potential": {"cubic_cell_side_angstrom": 10.922, "positions_angstrom": {"In": [[0.971, 10.5, 3.395], [1.688, 2.999, 1.317], [1.386, 5.858, 3.983], [6.512, 8.287, 2.773], [8.782, 10.735, 4.311], [4.796, 8.058, 8.004], [9.278, 7.607, 4.084], [8.729, 8.629, 7.669], [8.232, 5.148, 6.614], [8.978, 3.983, 9.921], [9.354, 9.388, 0.658], [3.605, 10.816, 9.506], [0.478, 6.379, 0.903], [6.157, 5.63, 9.78], [4.525, 2.416, 7.96], [9.199, 1.013, 8.553], [2.673, 8.865, 5.862], [3.988, 0.173, 4.065], [1.27, 8.391, 9.338], [3.042, 8.592, 1.555], [4.054, 5.61, 1.928], [8.807, 4.93, 2.358]], "O": [[9.2, 2.823, 3.0], [4.869, 1.865, 9.9], [2.604, 7.386, 10.66], [3.054, 3.832, 2.581], [10.754, 8.33, 7.844], [1.706, 1.676, 10.58], [7.97, 5.426, 8.657], [0.727, 3.809, 3.864], [5.886, 1.36, 1.437], [10.677, 7.979, 10.804], [8.555, 2.224, 0.554], [5.379, 3.805, 6.707], [1.626, 10.323, 9.929], [2.912, 1.123, 7.995], [5.972, 7.68, 9.911], [1.195, 7.307, 5.451], [5.989, 1.207, 7.01], [6.52, 5.822, 5.589], [9.193, 7.087, 6.227], [8.147, 9.26, 9.661], [6.615, 3.669, 3.863], [2.222, 6.665, 2.28], [10.148, 0.109, 10.405], [2.262, 1.299, 3.297], [2.744, 9.352, 3.559], [2.795, 3.753, 8.556], [5.514, 10.028, 9.077], [4.519, 5.92, 8.293], [4.366, 2.089, 4.839], [10.449, 4.653, 6.629], [1.487, 2.356, 6.146], [4.134, 7.401, 6.071], [6.963, 0.675, 4.672], [7.03, 4.258, 0.143], [4.41, 5.058, 10.873], [4.536, 10.029, 5.747], [2.687, 4.773, 5.434], [10.444, 2.827, 8.997], [6.674, 8.528, 7.218], [7.093, 6.09, 2.875], [5.408, 10.17, 2.843], [9.776, 5.004, 0.598], [0.995, 10.145, 1.364], [7.509, 8.957, 4.575], [1.439, 6.317, 8.483], [3.973, 10.398, 0.68], [8.481, 8.223, 2.095], [1.549, 10.634, 5.545], [2.97, 9.014, 8.056], [8.959, 5.091, 4.455], [1.553, 4.718, 0.119], [10.341, 9.413, 4.201], [8.292, 3.024, 6.111], [4.857, 7.561, 1.819], [6.569, 9.831, 0.589], [4.761, 5.538, 3.934], [10.371, 1.271, 5.042], [0.089, 1.636, 1.448], [10.533, 6.391, 2.874], [9.018, 0.2, 2.237], [8.467, 10.612, 6.959], [0.193, 0.748, 7.647], [7.694, 2.334, 9.075]], "Si": [[6.555, 9.186, 9.997], [0.763, 0.309, 0.11], [5.426, 10.755, 1.344], [6.358, 5.244, 4.05], [9.407, 1.717, 1.808], [0.685, 0.929, 6.115]], "Sn": [[6.591, 2.321, 10.784], [9.956, 3.374, 4.921], [6.393, 2.452, 5.437], [1.389, 2.334, 8.565], [6.461, 10.281, 6.234], [4.436, 5.493, 6.123], [2.59, 2.992, 4.44], [0.172, 6.524, 6.964], [2.854, 5.479, 9.656]]}}, "structure_relaxed_by_dft": {"cubic_cell_side_angstrom": 10.925, "positions_angstrom": {"In": [[0.964, 10.505, 3.398], [1.676, 3.011, 1.322], [1.385, 5.855, 3.979], [6.522, 8.283, 2.768], [8.786, 10.727, 4.345], [4.791, 8.064, 8.012], [9.28, 7.606, 4.065], [8.725, 8.633, 7.64], [8.235, 5.153, 6.613], [8.984, 3.979, 9.914], [9.369, 9.396, 0.648], [3.599, 10.825, 9.516], [0.461, 6.369, 0.903], [6.164, 5.638, 9.796], [4.536, 2.432, 7.976], [9.196, 0.999, 8.558], [2.673, 8.867, 5.855], [3.996, 0.173, 4.047], [1.27, 8.399, 9.334], [3.038, 8.584, 1.554], [4.058, 5.605, 1.934], [8.785, 4.904, 2.349]], "O": [[9.212, 2.818, 3.011], [4.884, 1.872, 9.912], [2.638, 7.402, 10.638], [3.051, 3.829, 2.586], [10.748, 8.335, 7.847], [1.704, 1.687, 10.583], [7.97, 5.425, 8.66], [0.726, 3.8, 3.872], [5.852, 1.379, 1.455], [10.681, 7.972, 10.8], [8.539, 2.203, 0.582], [5.377, 3.81, 6.704], [1.624, 10.328, 9.938], [2.922, 1.134, 8.009], [6.022, 7.691, 9.913], [1.207, 7.297, 5.457], [5.992, 1.213, 7.024], [6.518, 5.821, 5.595], [9.193, 7.084, 6.224], [8.163, 9.313, 9.627], [6.626, 3.668, 3.862], [2.222, 6.661, 2.271], [10.145, 0.122, 10.41], [2.255, 1.297, 3.309], [2.742, 9.353, 3.554], [2.803, 3.766, 8.561], [5.5, 10.025, 9.065], [4.531, 5.925, 8.301], [4.372, 2.09, 4.834], [10.46, 4.651, 6.624], [1.483, 2.354, 6.158], [4.138, 7.409, 6.069], [6.954, 0.672, 4.666], [7.044, 4.268, 0.164], [4.422, 5.064, 10.88], [4.53, 10.044, 5.74], [2.682, 4.772, 5.448], [10.448, 2.835, 8.991], [6.666, 8.54, 7.212], [7.079, 6.086, 2.867], [5.416, 10.16, 2.835], [9.794, 4.966, 0.603], [0.98, 10.153, 1.365], [7.521, 8.941, 4.565], [1.427, 6.31, 8.492], [3.977, 10.387, 0.677], [8.48, 8.208, 2.06], [1.54, 10.629, 5.553], [2.956, 9.016, 8.045], [8.954, 5.089, 4.448], [1.566, 4.727, 0.126], [10.35, 9.402, 4.206], [8.292, 3.021, 6.117], [4.855, 7.559, 1.833], [6.586, 9.883, 0.561], [4.751, 5.517, 3.943], [10.37, 1.27, 5.048], [0.089, 1.639, 1.443], [10.534, 6.376, 2.875], [9.046, 0.183, 2.265], [8.475, 10.618, 6.927], [0.185, 0.745, 7.656], [7.697, 2.324, 9.098]], "Si": [[6.573, 9.212, 9.982], [0.759, 0.32, 0.11], [5.427, 10.765, 1.342], [6.355, 5.244, 4.055], [9.412, 1.704, 1.826], [0.678, 0.923, 6.124]], "Sn": [[6.595, 2.329, 10.813], [9.957, 3.374, 4.928], [6.393, 2.45, 5.438], [1.393, 2.345, 8.557], [6.448, 10.298, 6.243], [4.433, 5.5, 6.127], [2.594, 2.989, 4.45], [0.17, 6.53, 6.965], [2.861, 5.49, 9.662]]}}, "run_times": ["r²SCAN response to a field in our DFT code, 4 runs (100 to 103 atoms): 30 to 34 s each on one H100."]}